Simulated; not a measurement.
{"formula": "Co2V2O5(SeO3)2", "space_group": "P2_1/m", "property": "refractive index and optical absorption", "method": {"name": "r²SCAN+U by independent particles, moved to HSE06's gap, without excitons, local fields, phonons or spin–orbit coupling", "program": "dft", "known_error": "We have no test on magnets, and in our tests on 54 other crystals with direct gaps over 1.2 eV, it missed the refractive index measured below the gap by 3% on average."}, "notes": ["In a magnet one shift for all transitions is crude, and those within an ion's own shell, which colour many such crystals, are missing.", "The onsets share the error of HSE06's gap. In our tests on 44 magnetic insulators of 3d metals, HSE06 missed the measured gap, mostly an edge of absorption, by 0.7 eV on average, and was usually too wide.", "The remaining notes are on the crystal's structure and ground state.", "In our tests on oxides, the gap in r²SCAN with a U missed measured ones by 0.5 eV on average, and was about as often too wide as too narrow.", "r²SCAN+U can choose the wrong magnetic order, or give one to a crystal that really has none."], "values": {"refractive_index_at_long_wavelengths": 2.11, "electronic_permittivity": 4.45, "refractive_index_at_589_nm": 2.2, "refractive_index_at_589_nm_by_polarisation": {"at 25° from c": 2.07, "along b": 2.24, "at 36° from a": 2.29}, "birefringence_at_long_wavelengths": 0.195, "birefringence_at_589_nm": 0.228, "abbe_number": 15, "onset_of_direct_absorption_at_1_per_μm_eV": 3.09, "onset_above_band_gap_eV": 0.27, "onset_of_direct_absorption_at_10_per_μm_eV": 3.79, "direct_absorption_at_589_nm_per_μm": 0, "efficiency_of_an_ideal_solar_cell_0.5_μm_thick_by_direct_absorption_percent": 4.2}, "structure": {"cell": {"a": 4.795, "b": 8.866, "c": 10.635, "beta": 101.12}, "sites": [["Co", "4f", 0.042, 0.07, 0.3663], ["V", "4f", 0.4642, 0.5617, 0.1495], ["Se", "2e", 0.6112, 0.25, 0.5499], ["Se", "2e", 0.8607, 0.25, 0.1016], ["O", "2e", 0.3121, 0.25, 0.4328], ["O", "2e", 0.682, 0.25, 0.8511], ["O", "2e", 0.8296, 0.25, 0.2553], ["O", "4f", 0.2121, 0.5973, 0.496], ["O", "4f", 0.2335, 0.041, 0.2082], ["O", "4f", 0.2495, 0.0764, 0.7395], ["O", "4f", 0.3741, 0.6002, 0.9525]], "relaxed_in": "r²SCAN+U (U = 2.3 eV on Co and 1 eV on V)", "starting_structure": "a measured one from the Crystallography Open Database"}, "ground_state": {"method": "r²SCAN+U", "program": "dft", "energy_above_hull_meV_per_atom": 0, "magnetic_order": "antiferromagnetic"}, "notes_on_the_results": {"notes": ["Every transition is moved up by 0.83 eV, which makes the least direct gap 2.83 eV, as in HSE06. That is also its band gap, to within 0.02 eV.", "The transition across r²SCAN+U's least direct gap is weak: its Kane energy 2|p|²/m is 0.01 eV, as a mean over polarisations. That is summed over the 2 transitions within about 0.03 eV of the lowest. The first transition at that point whose mean Kane energy is 1 eV or more lies 1.65 eV higher.", "Some polarisation reaches 1 per μm at 3.06 eV, and at 3.31 eV all of them do, a spread of 0.26 eV. The first polarisation lies along b and the last at 35° from a, 90° apart. In between, the strongest absorption falls back to 1.5 per μm, at 3.19 eV.", "Up to 10 eV, the mean ε₂, smoothed, has peaks of 4.5 at 6.1 eV and 5.1 at 7.5 eV.", "Sunlight (AM1.5G) offers 3.0 mA/cm² above the band gap of 2.82 eV, of which a film 500 nm thick on a mirror, with no reflection at its front, absorbs 1.8. With only the radiative loss of a perfect absorber with that gap, a film's efficiency would be 4.2%."]}, "run_times": {"this_property": ["HSE06 single point with band energies (68 atoms, 6 k-points, bands at 3 k-points, spin-polarised): 2.4 min on 32 vCPUs (AMD EPYC).", "r²SCAN+U single point with independent-particle optics (68 atoms, 48 k-points, 273 empty bands, spin-polarised): 77 min on 32 vCPUs (AMD EPYC).", "r²SCAN+U single point with independent-particle optics (68 atoms, 48 k-points, 1 k-point for the optics, 174 empty bands, spin-polarised): 5.2 min on 16 vCPUs (AMD EPYC).", "Together these used 44 vCPU-hours."]}}